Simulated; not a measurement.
{"formula": "BaNi2Sn2", "space_group": "C2/m", "property": "optical response and colour of a metal", "method": {"name": "r²SCAN", "program": "dft", "known_error": "In our tests on 21 metals, its reflectance near 633 nm missed the measured one by 4 percentage points in the median, but by 19 to 28 in copper, TiN and AuAl₂, and in an earlier test by 38 in VN."}, "notes": ["The spectrum is that of independent particles, without local fields or spin–orbit coupling. The free electrons' damping isn't calculated, but taken as 0.1 eV. The transitions between bands are smeared by 0.1 eV, and their lifetimes, which would smooth peaks and dips, are left out.", "A reflectance is a flat surface's at normal incidence, and the colour is that of its mirror reflection in daylight. They and ε are means over polarisations. The film is free-standing and has that mean ε, and the sunlight is AM1.5G. The sphere is far smaller than the wavelength, and a value for a range is a mean over photon energy. The dip is the lowest clear local minimum from 390 to 750 nm, and its place is only rough.", "The lowest plasmon is taken as the first energy at which ε₁ rises through zero with an ε₂ under 2, or under 5 if that zero is sharp. The strongest peak of energy loss can lie far higher. Over 8 eV ε₁ often grazes zero, so the plasmon can be many eV wide, and another zero could have counted. Its energy hasn't been tested against measurement."], "structure": {"cell": {"a": 11.752, "b": 4.399, "c": 4.729, "beta": 107.39}, "sites": [["Ba", "2a", 0, 0, 0], ["Ni", "4i", 0.2507, 0, 0.8408], ["Sn", "4i", 0.3371, 0, 0.3963]], "relaxed_in": "r²SCAN", "starting_structure": "a calculated one, made by putting other elements into a structure from the Materials Project or the Crystallography Open Database and relaxing it with the learned potential PET-OMat"}, "values": {"unscreened_plasma_energy_of_free_electrons_eV": 3.91, "least_unscreened_plasma_energy_over_polarisations_eV": 3.39, "polarisation_of_plasmon_and_onset": "in the direction in which the crystal conducts best", "lowest_plasmon_eV": 11.27, "interband_onset_eV": null, "reflectance_percent": {"450 nm": 34, "550 nm": 46, "633 nm": 52, "650 nm": 53}, "permittivity_at_633_nm": {"ε1": -3.6, "ε2": 10}, "dip_in_reflectance": {"wavelength_nm": 450, "reflectance_percent": 34}, "interband_ε2": {"0.5 eV": 37, "0.75 eV": 33, "1 eV": 33, "1.25 eV": 23, "1.5 eV": 19, "2 eV": 9.7, "3 eV": 8.9, "5 eV": 7.3}, "plasmonic_quality_−ε1/ε2_at_633_nm": 0.36, "colour_CIELAB": {"L*": 73, "a*": 2, "b*": 13, "C*": 13}, "sunlight_absorbed_by_an_opaque_piece_percent": 46, "daylight_through_a_10_nm_film_percent": 44, "width_of_hyperbolic_range_eV": 0.0, "absorption_of_a_small_sphere_in_water_um2_per_um3": {"400 to 700 nm": 24, "700 to 1350 nm": 7.2}, "mean_interband_ε2_from_800_to_2500_nm": 29}, "ground_state": {"method": "r²SCAN", "program": "dft", "energy_above_hull_meV_per_atom": 30, "magnetic_order": "none"}, "notes_on_the_results": {"notes": ["The free electrons' plasma energy is 3.91 eV (4.7 along b, 3.5 perpendicular to the bc plane and 3.4 along c). The plasmon is given for light polarised in the direction in which the crystal conducts best. That polarisation's ε₁ first rises through zero at 2.65 eV, but with an ε₂ of 7.1 that is too damped to count as a plasmon. The lowest zero that is sharp, or has little loss, is the plasmon at 11.27 eV.", "For light polarised in the direction in which the crystal conducts best, the ε₂ of the transitions between bands is already over 1 at 0.3 eV, the lowest energy that is looked at, so no onset is given. A clear window, in which it stays under 1 just above the plasmon, is looked for only where the plasmon lies under 5 eV.", "At 633 nm, by axis, ε is −6.6 + 9.1i at 19° from c, −6.0 + 12i along b and 1.8 + 9.2i at 36° from a. Depending on the polarisation, the reflectance runs from 37 to 60%, a contrast of 23 points.", "The absorption of a small sphere of it in water has no strong, clear peak between 0.5 and 5 eV, but rises to 64 μm² per μm³ by 5 eV. The sphere's plasmon needs ε₁ near −3.5 and a small ε₂.", "From 3.19 eV to 5.08 eV, ε₁ is negative for one polarisation and positive for another, and that is the widest of several such stretches. But to count as hyperbolic it has to be larger in size than ε₂ in both, and no such range is 0.05 eV wide. Within that stretch it comes nearest at 3.92 eV, where ε is −1.2 + 7.9i along c and 4.5 + 7.8i perpendicular to the bc plane."]}, "run_times": {"this_property": ["r²SCAN single point with independent-particle optics (5 atoms, 540 k-points, 88 bands, k·p interpolation between the k-points): 78 s on 4 vCPUs (AMD EPYC)."]}}